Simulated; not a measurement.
{"material": "amorphous Sn₈₀Zr₁₄Ge₆ oxide", "nominal_atomic_percent": {"Ge": 2.0, "O": 66.67, "Sn": 26.67, "Zr": 4.67}, "how_its_cells_were_made": "The learned potential PET-MAD-S 1.6 cooled 6 melts of about 101 atoms (starting temperature 3200 to 3700 K) at 69 to 81 K/ps, with its pressure corrected to DFT's, to 45% of their starting temperature, and then to 300 K in a few ps. VASP, in r²SCAN+rVV10 without spin, then relaxed each glass's atoms and volume at 0 K. Springs kept the hot anions from pairing. So fast a quench leaves more disorder than a real glass has, and the composition may really crystallise or unmix.", "cell": "Number 4 of 6. One cell's values scatter about the glass's.", "atoms_in_the_cell": {"Ge": 2, "O": 68, "Sn": 27, "Zr": 5}, "structure": {"method": "A learned potential's quench, last relaxed in r²SCAN+rVV10 by our DFT code.", "cubic_cell_side_angstrom": 10.8, "positions_angstrom": {"Ge": [[2.13, 10.57, 10.02], [8.82, 10.13, 10.17]], "O": [[6.54, 3.75, 4.87], [2.69, 1.28, 6.18], [1.24, 6.34, 4.21], [5.61, 6.51, 7.43], [3.41, 9.97, 7.39], [3.54, 5.07, 9.79], [8.45, 10.78, 5.54], [5.76, 1.96, 9.24], [0.51, 4.93, 2.34], [9.08, 8.03, 4.72], [3.9, 3.11, 4.64], [3.61, 6.96, 0.91], [8.02, 2.44, 6.88], [0.32, 2.73, 7.14], [6.98, 3.75, 10.6], [8.56, 0.73, 3.16], [4.5, 8.24, 9.56], [9.79, 8.65, 10.01], [9.08, 5.2, 5.94], [6.6, 6.36, 1.96], [0.77, 4.48, 9.29], [6.03, 8.87, 3.62], [8.65, 8.35, 7.65], [0.27, 10.49, 7.5], [5.47, 9.11, 1.18], [5.89, 3.98, 7.48], [5.51, 1.16, 6.19], [8.72, 5.58, 3.1], [2.86, 6.81, 8.0], [6.36, 6.26, 4.74], [9.29, 3.27, 1.27], [3.33, 3.09, 8.0], [8.59, 0.2, 8.56], [3.23, 4.47, 2.41], [1.21, 6.47, 0.48], [1.16, 3.16, 0.58], [0.67, 10.36, 4.56], [6.14, 8.86, 6.2], [6.56, 6.37, 10.0], [9.36, 3.02, 9.11], [8.12, 5.15, 8.24], [10.54, 9.94, 2.17], [5.86, 10.33, 8.27], [3.59, 7.82, 5.78], [3.05, 1.2, 2.92], [2.33, 10.21, 0.85], [10.31, 6.58, 8.52], [8.18, 8.92, 2.41], [1.64, 8.94, 9.36], [8.1, 0.27, 0.7], [3.82, 0.22, 9.68], [6.03, 3.71, 2.17], [0.78, 5.02, 6.36], [3.56, 2.59, 0.43], [1.21, 3.38, 4.28], [6.12, 1.03, 3.63], [4.08, 6.42, 3.49], [5.68, 0.71, 0.95], [1.62, 1.31, 9.21], [2.46, 8.44, 2.92], [10.31, 0.5, 10.4], [9.03, 5.77, 0.19], [7.33, 9.01, 10.05], [3.34, 5.02, 6.13], [9.27, 3.04, 4.27], [0.63, 1.47, 2.44], [3.43, 10.15, 4.61], [0.99, 8.28, 6.48]], "Sn": [[10.68, 8.54, 8.14], [5.51, 10.1, 10.23], [6.79, 10.4, 2.34], [2.37, 3.28, 9.79], [4.33, 1.16, 4.52], [2.6, 7.12, 9.97], [4.29, 5.09, 7.93], [9.73, 1.25, 1.52], [2.21, 6.32, 2.42], [4.2, 8.36, 3.99], [7.53, 9.92, 7.07], [10.75, 4.78, 0.41], [10.13, 4.62, 7.75], [2.01, 6.6, 6.03], [5.51, 7.24, 0.54], [7.08, 5.21, 6.3], [5.0, 4.61, 3.76], [7.79, 4.69, 1.49], [9.53, 9.79, 3.93], [1.86, 10.17, 6.14], [7.36, 3.13, 8.65], [1.65, 10.4, 2.69], [7.6, 7.33, 3.56], [4.69, 8.35, 7.45], [2.02, 2.92, 2.43], [5.48, 2.61, 0.46], [10.39, 1.38, 8.46]], "Zr": [[10.3, 4.73, 4.26], [2.1, 3.28, 6.03], [7.75, 1.99, 4.93], [4.35, 1.1, 7.77], [8.33, 7.04, 9.41]]}}, "density": {"method": "The volume that VASP's r²SCAN+rVV10 gave after the learned potential's quench.", "known_error": "It was 4% from the measured density (root mean square) in 45 oxide glasses and dense films.", "g_per_cm3": 6.45}, "thermal_conductivity": {"method": "Calculated by the harmonic theory of Allen and Feldman, in r²SCAN+rVV10 without spin, by our plane-wave PAW DFT code. That relaxed the cell's atoms again at its volume, to 0.003 eV/Å, and found its force constants by perturbation theory, at 500 eV and Γ. They were interpolated to 4×4×4 wavevectors, with the long-ranged forces of the Born charges. A mode's diffusivity sums its couplings to the others by the heat flux, and we gave that sum's delta function a Gaussian's standard deviation of 1.1 meV, which is four spacings of the lower half of the modes. The modes have Bose–Einstein statistics, and the structure is frozen at every temperature. Anharmonicity, the long free paths of sound waves, any electrons' heat and a film's interfaces are left out.", "known_error": "It usually reads low, and it failed its check on films. For about 55 bulk oxide glasses at room temperature, it gave a median 0.8 of the measured value, and 0.65 to 1.1 for eight in ten. About a quarter of those were measured as diffusivities, which we multiplied by our own heat capacities. For 19 oxide and nitride films the median was 0.8 too, but that range was 0.5 to 1.6, and it predicted the changes between one laboratory's films no better than assuming none. In–Zn and In–Ga–Zn oxides read 0.45 to 0.75, and no oxide of Hf or Zr could be checked. Other temperatures are nearly unchecked, and the cold values can be much lower still, as Si₃N₄'s was at 100 K.", "at_300_k_w_per_m_k": 0.888, "along_x_y_and_z_at_300_k_w_per_m_k": [0.89, 0.924, 0.849], "by_temperature_w_per_m_k": {"100 K": 0.453, "150 K": 0.622, "200 K": 0.742, "250 K": 0.827, "300 K": 0.888, "400 K": 0.962, "500 K": 1.0, "600 K": 1.03}}, "dielectric_response": {"method": "Perturbation theory in r²SCAN+rVV10 by our DFT code, on a shifted 2×2×2 mesh, with the ions' part from the harmonic modes at Γ. One soft mode can dominate that part in a cell.", "known_error": "These weren't themselves checked against measurements. In 356 oxide cells both constants were a median 2% above those of a method in VASP, whose static constant erred by about 25% against measured oxides. That one was 1.6 to 1.8 times too high for five of nine films with much La or Zr, and only 0.4 to 0.6 of the four highest measured constants, those of Nb₂O₅, SrTa₂O₆, LaLuO₃ and a bismuth borate.", "electronic_dielectric_constant": 4.38, "static_dielectric_constant": 16.5, "mean_born_charges_e": {"Ge": 3.66, "O": -2.16, "Sn": 4.21, "Zr": 5.1}}, "run_times": ["r²SCAN+rVV10 relaxation, perturbation theory with a field and Allen–Feldman sums in our DFT code (102 atoms): 629 s on 16 vCPUs (AMD EPYC)."]}